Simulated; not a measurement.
{"formula": "RbBe2RhF8", "space_group": "R-3m", "property": "spin–orbit splittings at the band edges", "method": {"name": "r²SCAN with spin–orbit coupling", "program": "dft", "known_error": "In our tests on 11 semiconductors with no atom heavier than tellurium, r²SCAN's split-off energies were typically 5% under the measured ones (in Carrier and Wei, arXiv:cond-mat/0403409), while its gaps are usually too narrow, and its spin splittings have had only one test against measurement (Sakano et al., arXiv:1205.3005)."}, "notes": ["The bands, and so the gap, were made self-consistent with spin–orbit coupling, with no atom moved.", "The crystal has an inversion, which with time reversal keeps every level twofold, so no band's spins are split.", "Coordinates of k are in the reciprocal axes of the conventional cell.", "The remaining notes are on the crystal's structure and ground state.", "In our tests on compounds of Rh, Ir, Pd, Pt or Au with oxygen or a halogen, the gap in r²SCAN was typically 30 to 50% narrower than HSE06's, which may itself be too wide."], "caution": "Some of these results are doubtful; see the notes after them.", "values": {"r²SCAN_gap_without_the_coupling_eV": 2.61, "r²SCAN_gap_with_the_coupling_eV": 2.53, "valence_top_at": "near k = (0.5, 0, 0.37)", "conduction_bottom_at": "near k = (0.5, 0, 0.37)", "valence_spin_splitting_meV": 0, "valence_spin_splitting_coefficient_α_eV_Å": 0, "conduction_spin_splitting_meV": 0, "conduction_spin_splitting_coefficient_α_eV_Å": 0}, "structure": {"cell": {"a": 5.208, "c": 23.278}, "sites": [["Rb", "3a", 0, 0, 0], ["Be", "6c", 0, 0, 0.2427], ["Rh", "3b", 0, 0, 0.5], ["F", "6c", 0, 0, 0.306], ["F", "18h", 0.1627, 0.8373, 0.2193]], "relaxed_in": "r²SCAN", "starting_structure": "a calculated one from the Alexandria database"}, "ground_state": {"method": "r²SCAN", "program": "dft", "energy_above_hull_meV_per_atom": 80, "magnetic_order": "none"}, "notes_on_the_results": {"notes": ["Without the coupling, the valence edge at the zone-boundary point k = (0.5, 0, 0.5) has three levels within 294 meV. With it, the second pair of levels there lies 187 meV lower than the first, and the third 426 meV lower. The closest fit to one threefold level has a split-off energy of 234 meV, with the reverse of the coupling's sign in p orbitals. That doesn't count as a value, since unrelated levels can fit an energy so far under their spread by chance.", "Without the coupling, the conduction edge isn't a threefold level that lies clear of the other bands, so it gets no split-off energy."]}, "run_times": {"this_property": ["r²SCAN+SOC single point with band energies (12 atoms, 49 k-points, with a search for the band edges over many further k-points): 9 s on 16 vCPUs (Intel Xeon)."]}}